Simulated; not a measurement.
{"material": "amorphous Si₆₁Al₃₉ oxide", "family": "silicate glasses and oxynitrides", "design": {"base": "Al", "second": "Si", "second_percent": 61, "third": null, "third_percent": 0, "fourth": null, "fourth_percent": 0, "nitrogen": 0}, "nominal_atomic_percent": {"Al": 13.9, "O": 64.35, "Si": 21.75}, "method": "One cell of this glass, which learned potentials quenched from the melt and DFT then relaxed. One cell's values scatter about the glass's. Springs kept the hot anions from pairing. So fast a quench leaves more disorder than a real glass has, and the composition may really crystallise or unmix. VASP then calculated the cells in r²SCAN+rVV10 at one k-point, without spin. A learned potential proposes how the ions follow a strain or a field, and directions in which it slides are pinned. That can leave one cell's modulus a fifth too high. The moduli are Voigt's averages, an upper bound. Neighbours are counted within 1.32 times the cation's usual distance to its three nearest anions, and their means are over the cations. The mean bond length averages each kind of bond's median. The formation energy is from the elements' crystals and molecules, with no correction. The electrons' responses are plain r²SCAN's. The spectrum is of independent electrons on a finer mesh, with the empty bands raised by HSE06's shift. Tauc's line is fitted where α is 30,000 to 200,000 per cm, and no gap is given where it ends well below the cells' lowest transitions. The index is at 633 nm, from ε∞ in a finite field, with that spectrum's dispersion.", "check_against_measurements": {"summary": "Against measurements on dense films and bulk glasses of oxides and oxynitrides, this method's mean error, and its root-mean-square error in a change, were: density 1% low and 5% (45 cases); Young's modulus 18% low and 21% (29 cases); index 1% high and 3% (34 cases); dielectric constant κ 3% low and 37% (76 cases); Tauc gap 13% low and 23% (31 cases, and 1 with no value). Over amorphous materials of all sorts, they were 1% high and 2% for 50 bond lengths, and 1% high and 13% for 53 coordination numbers. No formation energy or thermal conductivity was compared.", "properties": {"density": {"bar": "met", "least_change_taken_as_resolved": "12%"}, "Young's modulus": {"bar": "missed, with an error in a change of 21% (23% among films), against a bar of 11% and 64% for predicting no change", "least_change_taken_as_resolved": "26%"}, "refractive index": {"bar": "missed, with an error in a change of 4.1% among films, against a bar of 3.5% and 19% for predicting no change", "least_change_taken_as_resolved": "7%"}, "dielectric constant κ": {"bar": "missed, with an error in a change of 37% (45% among films), against a bar of 15% and 90% for predicting no change", "least_change_taken_as_resolved": "57%"}, "Tauc gap": {"bar": "missed, with an error in a change of 23%, against a bar of 9% and 39% for predicting no change", "least_change_taken_as_resolved": "26%"}, "mean bond length": {"bar": "missed, with an error in a change of 2.7% among films, against a bar of 2% and 22% for predicting no change", "least_change_taken_as_resolved": "4%"}, "mean coordination number": {"bar": "missed, with an error in a change of 13% (15% among films), against a bar of 10% and 69% for predicting no change", "least_change_taken_as_resolved": "17%"}}}, "atoms_in_the_cell": {"Al": 14, "O": 65, "Si": 22}, "density_g_per_cm3": 2.331, "youngs_modulus_gpa": 74.291, "mean_coordination": 4.111, "mean_bond_length_angstrom": 1.681, "formation_energy_ev_per_atom": -3.019, "static_dielectric_constant": 4.925, "refractive_index": 1.497, "tauc_gap_ev": 6.624, "bulk_modulus_gpa": 49.261, "shear_modulus_gpa": 29.749, "electronic_dielectric_constant": 2.214, "hse06_gap_between_levels_at_gamma_ev": 5.45, "failures": [], "structure_from_the_learned_potential": {"cubic_cell_side_angstrom": 11.345, "positions_angstrom": {"Al": [[6.559, 6.189, 7.061], [1.888, 3.998, 6.466], [11.189, 5.733, 8.166], [3.523, 7.12, 6.173], [3.581, 1.427, 10.484], [3.365, 4.465, 4.231], [8.142, 8.524, 9.787], [10.028, 1.235, 5.164], [9.11, 0.093, 2.648], [0.445, 2.68, 9.13], [4.554, 1.81, 5.724], [10.142, 6.969, 10.751], [7.471, 1.438, 6.992], [0.819, 5.406, 10.736]], "O": [[7.855, 7.207, 6.578], [7.682, 1.661, 10.453], [9.136, 8.752, 8.394], [5.298, 10.733, 10.115], [0.463, 4.355, 9.447], [4.645, 3.206, 4.505], [3.407, 2.571, 6.819], [11.061, 8.784, 2.05], [6.57, 8.213, 9.03], [8.979, 4.368, 2.082], [8.051, 10.428, 3.563], [6.138, 5.094, 5.767], [0.6, 8.029, 4.482], [8.567, 4.024, 10.133], [8.496, 6.679, 10.205], [2.155, 2.077, 9.554], [0.229, 4.171, 2.558], [7.667, 9.805, 10.84], [7.235, 3.644, 3.843], [6.269, 2.37, 6.024], [10.432, 6.464, 2.997], [6.894, 2.917, 1.335], [10.626, 2.805, 4.691], [3.447, 5.086, 2.68], [4.871, 7.07, 7.448], [0.176, 6.742, 9.696], [8.415, 2.401, 8.0], [4.758, 9.732, 7.739], [4.008, 6.975, 0.999], [2.198, 5.267, 0.337], [8.749, 1.777, 2.825], [10.724, 5.675, 0.532], [0.858, 5.236, 6.909], [1.811, 3.634, 4.666], [1.993, 0.194, 7.485], [10.323, 2.022, 9.728], [9.862, 8.605, 11.108], [6.516, 9.899, 5.659], [10.606, 0.152, 3.762], [0.452, 9.644, 6.561], [0.565, 10.302, 0.031], [2.796, 9.186, 0.591], [10.622, 7.392, 6.745], [1.18, 2.636, 7.482], [5.049, 2.186, 10.944], [1.125, 1.806, 2.99], [6.405, 0.327, 0.922], [8.365, 0.586, 5.667], [1.568, 0.057, 4.93], [6.857, 5.339, 8.529], [3.32, 5.418, 5.683], [1.624, 6.962, 2.298], [6.465, 0.347, 7.842], [9.65, 10.862, 1.164], [4.441, 0.084, 5.675], [4.072, 8.118, 9.897], [9.08, 9.345, 5.794], [10.9, 0.72, 6.538], [3.999, 0.923, 8.697], [2.818, 0.442, 0.291], [4.185, 8.617, 5.397], [9.498, 5.415, 8.153], [5.43, 9.124, 0.715], [1.611, 10.694, 2.39], [2.0, 7.636, 6.742]], "Si": [[7.992, 3.141, 2.492], [9.112, 8.14, 6.921], [10.593, 9.665, 0.744], [0.286, 7.59, 2.969], [5.201, 11.166, 8.592], [2.803, 6.063, 1.594], [7.988, 10.317, 5.139], [1.97, 10.547, 0.797], [0.909, 0.278, 3.477], [10.375, 5.144, 2.079], [0.624, 8.117, 6.111], [6.492, 1.818, 0.213], [6.293, 10.316, 0.037], [8.298, 5.324, 9.202], [0.855, 11.163, 6.398], [6.186, 3.718, 5.022], [8.784, 2.495, 9.577], [4.102, 8.357, 0.2], [5.069, 8.199, 8.638], [0.529, 3.111, 3.738], [4.933, 9.906, 5.931], [2.527, 1.654, 7.936]]}}, "structure_relaxed_by_dft": {"cubic_cell_side_angstrom": 11.318, "positions_angstrom": {"Al": [[6.536, 6.172, 7.054], [1.891, 3.993, 6.436], [11.144, 5.75, 8.103], [3.521, 7.083, 6.168], [3.566, 1.436, 10.455], [3.362, 4.432, 4.218], [8.133, 8.523, 9.776], [10.004, 1.226, 5.166], [9.088, 0.099, 2.638], [0.439, 2.674, 9.1], [4.559, 1.802, 5.719], [10.118, 6.959, 10.704], [7.467, 1.431, 6.987], [0.822, 5.403, 10.678]], "O": [[7.836, 7.186, 6.572], [7.658, 1.651, 10.442], [9.126, 8.742, 8.38], [5.281, 10.716, 10.097], [0.456, 4.35, 9.4], [4.646, 3.184, 4.493], [3.406, 2.571, 6.799], [11.047, 8.774, 2.041], [6.57, 8.216, 8.999], [8.96, 4.369, 2.061], [8.023, 10.402, 3.54], [6.115, 5.089, 5.755], [0.612, 8.0, 4.479], [8.538, 4.014, 10.133], [8.463, 6.674, 10.187], [2.147, 2.081, 9.531], [0.235, 4.171, 2.547], [7.647, 9.799, 10.826], [7.24, 3.637, 3.85], [6.267, 2.367, 6.027], [10.405, 6.461, 2.983], [6.861, 2.936, 1.338], [10.598, 2.79, 4.681], [3.439, 5.052, 2.668], [4.868, 7.051, 7.432], [0.176, 6.739, 9.646], [8.404, 2.405, 7.992], [4.748, 9.707, 7.72], [4.015, 6.949, 1.007], [2.193, 5.256, 0.317], [8.733, 1.779, 2.799], [10.711, 5.675, 0.516], [0.829, 5.216, 6.853], [1.814, 3.6, 4.645], [1.992, 0.183, 7.48], [10.305, 2.013, 9.734], [9.838, 8.591, 11.073], [6.497, 9.858, 5.645], [10.571, 0.139, 3.766], [0.456, 9.608, 6.548], [0.569, 10.286, 0.017], [2.779, 9.148, 0.582], [10.602, 7.36, 6.75], [1.174, 2.629, 7.453], [5.028, 2.209, 10.91], [1.093, 1.794, 2.951], [6.369, 0.345, 0.94], [8.34, 0.579, 5.652], [1.557, 0.074, 4.926], [6.819, 5.318, 8.524], [3.299, 5.382, 5.677], [1.629, 6.941, 2.291], [6.463, 0.334, 7.826], [9.639, 10.856, 1.155], [4.427, 0.082, 5.668], [4.078, 8.095, 9.881], [9.063, 9.318, 5.773], [10.858, 0.702, 6.546], [3.992, 0.928, 8.674], [2.832, 0.434, 0.291], [4.161, 8.577, 5.381], [9.461, 5.403, 8.148], [5.412, 9.114, 0.734], [1.614, 10.66, 2.388], [2.006, 7.602, 6.759]], "Si": [[7.974, 3.146, 2.483], [9.093, 8.123, 6.909], [10.57, 9.653, 0.732], [0.293, 7.577, 2.961], [5.19, 11.14, 8.572], [2.804, 6.037, 1.584], [7.964, 10.286, 5.119], [1.971, 10.518, 0.792], [0.899, 0.27, 3.467], [10.356, 5.144, 2.06], [0.635, 8.081, 6.109], [6.463, 1.833, 0.219], [6.271, 10.307, 0.052], [8.262, 5.311, 9.199], [0.849, 11.131, 6.396], [6.179, 3.709, 5.017], [8.765, 2.485, 9.574], [4.098, 8.332, 0.208], [5.067, 8.185, 8.618], [0.522, 3.101, 3.723], [4.911, 9.873, 5.91], [2.524, 1.653, 7.912]]}}, "run_times": ["melt and quench on the learned potential PET-MAD-S 1.6, 6 runs (101 atoms): 3,307 to 7,865 s each on 4 vCPUs (AMD EPYC, Intel Xeon).", "r²SCAN+rVV10 relaxation in VASP, 6 runs (101 atoms): 282 to 441 s each on 16 vCPUs (AMD EPYC).", "r²SCAN response to a field in VASP, 4 runs (101 atoms): 672 to 933 s each on 16 vCPUs (AMD EPYC, Intel Xeon).", "r²SCAN response to a field in VASP (again, by damped steps, as the Born charges had missed their sum rule), 3 runs (101 atoms): 926 to 2,044 s each on 16 vCPUs (AMD EPYC, Intel Xeon).", "r²SCAN+rVV10 force constants in VASP, 4 runs (101 atoms): 459 to 952 s each on 16 vCPUs (AMD EPYC).", "r²SCAN+rVV10 elastic constants in VASP, 6 runs (101 atoms): 678 to 1,161 s each on 16 vCPUs (AMD EPYC, Intel Xeon).", "HSE06 levels in VASP, 4 runs (101 atoms): 104 to 144 s each on 16 vCPUs (AMD EPYC, Intel Xeon).", "r²SCAN optical spectrum in VASP, 4 runs (101 atoms): 333 to 418 s each on 16 vCPUs (AMD EPYC, Intel Xeon)."]}